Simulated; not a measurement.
{"formula": "Al3BC", "space_group": "P6_3/mmc", "property": "band gap", "method": {"name": "HSE06, without phonons or spin–orbit coupling, but for the values that name the coupling", "program": "dft"}, "caution": "The crystal's structure or ground state is in some doubt; see the notes after the results.", "values": {"band_gap_eV": 0.99, "gap_type": "indirect", "valence_top_at": "Γ", "conduction_bottom_at": "M", "least_direct_gap_eV": 2.35, "least_direct_gap_at": "Γ", "band_gap_with_spin_orbit_eV": 0.99}, "structure": {"cell": {"a": 3.486, "c": 11.474}, "sites": [["Al", "2b", 0, 0, 0.25], ["Al", "4f", "1/3", "2/3", 0.0757], ["B", "2a", 0, 0, 0], ["C", "2c", "1/3", "2/3", 0.25]], "relaxed_in": "r²SCAN", "starting_structure": "a calculated one from the Materials Project"}, "ground_state": {"method": "r²SCAN", "program": "dft", "energy_above_hull_meV_per_atom": 8, "band_gap_eV": 0.7, "magnetic_order": "none"}, "notes_on_the_results": {"notes": ["Spin–orbit coupling doesn't change the gap in r²SCAN on this structure, and so is taken not to change HSE06's.", "The remaining notes are on the crystal's structure and ground state.", "The crystal lies 8 meV per atom above another structure of this formula, one from our own calculations in space group Pnma."], "on_the_method": {"known_error": "In our tests on 27 semiconductors to which it gave under 1 eV, HSE06 missed the measured gap by 0.2 eV on average."}}, "run_times": {"this_property": ["HSE06 single point with band energies (10 atoms, 192 k-points, bands at 4 k-points): 13 s on 16 vCPUs (AMD EPYC).", "r²SCAN+SOC single point with band energies (10 atoms, 192 k-points, with a search for the band edges over many further k-points): 4 s on 16 vCPUs (AMD EPYC).", "Together these used 4.5 vCPU-minutes.", "Of these, the runs added for a study of the band edges with spin–orbit coupling (methods run: r²SCAN+SOC) used 64 vCPU-seconds.", "A calculation may also rest on runs that weren't added for it."]}}